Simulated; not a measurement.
{"formula": "C14H8O3", "space_group": "P2_12_12", "property": "relaxed structure and formation energy", "method": {"name": "r²SCAN+rVV10", "program": "dft", "known_error": "On molecular and organic crystals with hydrogen in our tests, none with a Hubbard U, it put 14 formation energies 0.1 eV per atom below their measured enthalpies, and made volumes 5% too small, on average. Its competing phases and elements may have used any of our builds. Put on one zero, their energies agreed within 0.13 meV per atom in nine of ten, but about one magnetic run in fifty ended in another state."}, "notes": ["A learned potential took the relaxation's first steps, and DFT finished it. No distortion of lower symmetry was looked for, except any that an order of spins or orbitals brings, so the crystal may be unstable against one.", "The hull is built from a list of measured and predicted phases of these elements, in the same method. Most of those were relaxed by a learned potential and then loosely by DFT, which in a few left the potential's cell as it was.", "The formation energy leaves out zero-point energy, which matters with so much hydrogen.", "The cohesive energy is relative to free atoms, and not to free molecules.", "An organic compound can lie far above the hull and still keep, since its bonds change only over high barriers.", "The groups are judged by their atoms' distances, and leave out bonds to metals.", "A label such as C1 counts that element's sites, in the structure's order.", "The formation energy is relative to graphite, H₂ molecules and O₂ molecules.", "Our list of phases has no other structure of this formula, so none was compared.", "In a crystal of molecules, the gap in r²SCAN+rVV10 was typically 35 to 45% narrower than by G₀W₀ in our tests."], "values": {"formation_energy_eV_per_atom": -0.177, "energy_above_hull_meV_per_atom": 233, "cohesive_energy_eV_per_atom": 5.58, "band_gap_eV": 3.19, "gap_is_direct": false, "least_direct_gap_eV": 3.24, "density_g_per_cm3": 1.59, "volume_Å3_per_atom": 9.34, "magnetic_order": "none", "covalent_groups_of_non_metals_per_formula_unit": {"C14H8O3": 1}, "dimensions_of_bonding": 0, "is_polar": false, "nearest_neighbours_Å": {"C–H": 1.08, "C–O": 1.2, "C–C": 1.38}, "neighbours": {"C1 and C2": "3 C at 1.40 to 1.47 Å", "C3": "2 O at 1.20 and 1.38 Å and 1 C at 1.47 Å", "C4, C5, C6 and C7": "1 H at 1.08 Å and 2 C at 1.38 to 1.40 Å (C–C–C 119 to 122°)", "H1, H2, H3 and H4": "1 C at 1.08 Å", "O1": "2 C at 1.38 Å (131° apart)", "O2": "1 C at 1.20 Å"}, "lowest_mixture_of_other_formulas": [{"formula": "C", "share_of_atoms": 0.54}, {"formula": "H2O", "space_group": "R-3", "share_of_atoms": 0.36, "formation_energy_eV_per_atom": -1.067, "structure_is_from": "the Materials Project"}, {"formula": "CH4", "space_group": "I-43m", "share_of_atoms": 0.1, "formation_energy_eV_per_atom": -0.258, "structure_is_from": "the Materials Project"}], "energy_above_that_mixture_meV_per_atom": 233}, "structure": {"cell": {"a": 3.75, "b": 17.026, "c": 7.312}, "sites": [["C", "4c", 0.0386, 0.0919, 0.3821], ["C", "4c", 0.0637, 0.0409, 0.2311], ["C", "4c", 0.1025, 0.9297, 0.5627], ["C", "4c", 0.1427, 0.1706, 0.3668], ["C", "4c", 0.1849, 0.6492, 0.944], ["C", "4c", 0.2012, 0.0721, 0.0682], ["C", "4c", 0.2133, 0.6991, 0.794], ["H", "4c", 0.0716, 0.6696, 0.0716], ["H", "4c", 0.1165, 0.2081, 0.4856], ["H", "4c", 0.124, 0.7595, 0.8017], ["H", "4c", 0.2252, 0.0347, 0.9494], ["O", "2a", 0, 0, 0.6402], ["O", "4c", 0.2256, 0.3867, 0.3407]], "relaxed_in": "r²SCAN+rVV10", "before_relaxation": {"source": "a measured one from the Crystallography Open Database", "space_group": "P2_12_12", "cell": {"a": 3.893, "b": 17.034, "c": 7.35}, "sites": [["C", "4c", 0.0421, 0.0917, 0.3769], ["C", "4c", 0.0661, 0.0409, 0.2273], ["C", "4c", 0.1023, 0.9302, 0.5566], ["C", "4c", 0.1493, 0.1697, 0.3631], ["C", "4c", 0.1798, 0.6476, 0.9451], ["C", "4c", 0.2045, 0.0714, 0.0661], ["C", "4c", 0.2072, 0.6974, 0.7959], ["H", "4c", 0.081, 0.6663, 0.0551], ["H", "4c", 0.1231, 0.2039, 0.4642], ["H", "4c", 0.1277, 0.7501, 0.8034], ["H", "4c", 0.2189, 0.0386, 0.9618], ["O", "2a", 0, 0, 0.6349], ["O", "4c", 0.2264, 0.3879, 0.351]]}}, "measured": ["Measured at 100 K: a = 3.893 Å, b = 17.034 Å and c = 7.350 Å (Kinuta et al., CrystEngComm, 2010; COD 7212769). The relaxed volume is 4.2% smaller. In the measured cell, the relaxed fractional coordinates put every atom but H within 0.08 Å of its measured place, and every H within 0.18 Å. A measured place of H is often rough, above all where it was found with X-rays, which hardly see H and put it too near the atom that it is bonded to."], "notes_on_the_results": {"notes": ["The strongest bonds, judged by their lengths, form separate C₁₄H₈O₃ groups, and the shortest contact between those is H–H at 2.27 Å. Between atoms other than H it is C–O at 3.21 Å.", "No moments survive from a start with parallel spins.", "The band gap is indirect, from the zone-boundary point k = (0, 0, 0.5) to the zone-boundary point k = (0.5, 0.5, 0). The least direct gap lies at the zone-boundary point k = (0, 0, 0.5). Here k is in the reciprocal axes of the conventional cell."]}, "run_times": {"relaxation_and_ground_state": ["The learned potential PET-MAD, first guess at the structure, which DFT may not use (50 atoms): 25 s on 4 vCPUs (Intel Xeon).", "r²SCAN+rVV10 single point (50 atoms, 16 k-points, spin-polarised): 24 s on 16 vCPUs (Intel Xeon).", "r²SCAN+rVV10 relaxation, 3 runs (50 atoms): from 16 s (20 k-points, 2 steps) to 26 s (16 k-points, 12 steps) on 16 vCPUs (Intel Xeon), summing to 66 s.", "r²SCAN+rVV10 single point with band energies, 2 runs (50 atoms, 20 k-points): 19 s (bands at 30 k-points) and 34 s (bands at 47 k-points) on 16 vCPUs (Intel Xeon).", "Together these used 40 vCPU-minutes."]}}